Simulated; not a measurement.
{"formula": "Rb2Co2PdS4", "space_group": "C2/m", "property": "Bader charges", "method": {"name": "r²SCAN, with Bader's analysis of the density", "program": "our DFT code", "known_error": "In our tests on over 100 crystals, our DFT code's and VASP's mean charges of an element differed by 0.01 e in the median, and by about 0.3 e at most, in perchlorates, where our DFT code's match a calculation with all the electrons."}, "notes": ["A Bader charge is not an oxidation state: in a salt it's usually smaller, and in an alloy it also counts how the atoms share the space.", "Our own script averages the atoms' charges, and gives any maximum of the density on a bond between two like atoms of a non-metal or metalloid to those atoms.", "The remaining notes are on the crystal's structure and ground state.", "r²SCAN's large moments can open a gap in a chalcogenide or pnictide of Fe, Co or Ni that is really a metal, as FeSe is, though a real gap may also be over twice as wide.", "r²SCAN can choose the wrong magnetic order, or give one to a crystal that really has none."], "caution": "The crystal's structure or ground state is in some doubt; see the notes after the results.", "values": {"mean_charges_e": {"Rb": 0.82, "Co": 0.61, "Pd": 0.2, "S": -0.77}, "mean_basin_volumes_Å3": {"Rb": 27.6, "Co": 13.6, "Pd": 19.9, "S": 26.8}}, "structure": {"cell": {"a": 6.11, "b": 13.912, "c": 5.702, "beta": 120.06}, "sites": [["Rb", "4g", 0, 0.3374, 0], ["Co", "2a", 0, 0, 0], ["Co", "2c", 0, 0, 0.5], ["Pd", "2d", 0, 0.5, 0.5], ["S", "8j", 0.153, 0.1067, 0.3313]], "relaxed_in": "r²SCAN", "starting_structure": "a calculated one from the Open Quantum Materials Database"}, "ground_state": {"method": "r²SCAN", "program": "our DFT code", "energy_above_hull_meV_per_atom": 35, "magnetic_order": "antiferromagnetic", "kind_of_order_is_decided_in_this_method": false}, "notes_on_the_results": {"notes": ["The remaining notes are on the crystal's structure and ground state.", "The magnetic order is undecided, since the lowest states are too close to rank with confidence.", "The gap depends on the order: in r²SCAN and on the same k-points, another state, with a net moment of 2.0 μB per formula unit, has a gap that is 0.26 eV narrower."]}, "run_times": {"this_property": ["Our DFT code, r²SCAN single point with Bader charges (18 atoms, 96 k-points, spin-polarised): 1.8 min on 16 vCPUs (Intel Xeon)."]}}